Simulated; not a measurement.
{"series": "Core levels after a step on bare Ge(100), with buckled dimers (p(2×2)): M(NMe₂)₄ dissociates at its bond to NMe₂", "what_changes": "the central atom M", "about": "These values are gathered from the members' own records, and the series may have further members that aren't given here. A pair of members is compared in the methods that have both. The methods disagree on it if two put it in opposite orders, each by more than any stated margin, and it's otherwise too close to tell if one is within that margin. Signs are counted likewise. A percentage is null where the mean size is within the margin. Agreement between methods doesn't show that they're right.", "quantities": [{"quantity": "N 1s binding energy from the clean face's vacuum level, in eV", "methods_and_checks": ["Plane-wave PAW DFT in VASP 6.6.1, as the difference of total energies with and without a core hole, corrected on a surface for the hole's periodic images. Each functional takes the same structure, which r²SCAN+rVV10 in our DFT code relaxed, mostly from a learned potential's proposal. Each element's binding energies are tied to one measured line, so the functionals' agreement on their size shows little, and it's their changes between members that test them. The runs have a frozen core, and on our test molecules r²SCAN's 2p shifts of Al, Si, P and S were on average 6 to 7% larger than all-electron PySCF's, by up to 0.6 eV, and some metals' were off by as large a share or more. A small shift whose initial- and final-state parts nearly cancel can be off by a larger one. A member with unlike atoms of an element gives the sort that its note names. Unless the quantity names an element, that atom can be of another element from one member to the next, as the one that binds comes first. Outside metals each face has its own zero, its vacuum level, so a change of binding energy between faces includes that of their potentials, and spectra wouldn't show it as it stands. Members can differ in their site and coverage, and their own records have the known errors."], "members": [{"member": "Hf", "note": "1s of N in C6H18HfN3, bonded to 2 C and Hf, and to Ge of the surface; its sort is unchecked against measurements", "r²SCAN": 403.9, "HSE06": 403.93, "PBEsol": 403.97}, {"member": "Sn", "note": "1s of N in C6H18N3Sn, bonded to 2 C and Sn, and to Ge of the surface; its sort is unchecked against measurements", "r²SCAN": 404.03, "HSE06": 404.06, "PBEsol": 404.05}, {"member": "Ti", "note": "1s of N in C6H18N3Ti, bonded to 2 C and Ti, and to Ge of the surface; its sort is unchecked against measurements", "r²SCAN": 403.82, "HSE06": 403.85, "PBEsol": 403.87}, {"member": "Zr", "note": "1s of N in C6H18N3Zr, bonded to 2 C and Zr, and to Ge of the surface; its sort is unchecked against measurements", "r²SCAN": 403.96, "HSE06": 404.0, "PBEsol": 404.01}], "agreement": {"margin": 0.1, "all methods": {"on_each_member's_sign": {"agree": 4, "disagree": 0}, "on_each_pair's_order": {"agree": 2, "disagree": 0, "too_close_to_tell": 4}}, "HSE06 against r²SCAN": {"on_each_member's_sign": {"agree": 4, "disagree": 0}, "on_each_pair's_order": {"agree": 3, "disagree": 0, "too_close_to_tell": 3}, "mean_difference": 0.0325, "mean_absolute_difference_as_percent_of_the_mean_size": 0.0, "mean_absolute_difference_in_changes_between_members_as_percent_of_their_mean_size": 4.3}, "PBEsol against r²SCAN": {"on_each_member's_sign": {"agree": 4, "disagree": 0}, "on_each_pair's_order": {"agree": 2, "disagree": 0, "too_close_to_tell": 4}, "mean_difference": 0.0475, "mean_absolute_difference_as_percent_of_the_mean_size": 0.0, "mean_absolute_difference_in_changes_between_members_as_percent_of_their_mean_size": 21.7}}}, {"quantity": "C 1s binding energy from the clean face's vacuum level, in eV", "methods_and_checks": ["Plane-wave PAW DFT in VASP 6.6.1, as the difference of total energies with and without a core hole, corrected on a surface for the hole's periodic images. Each functional takes the same structure, which r²SCAN+rVV10 in our DFT code relaxed, mostly from a learned potential's proposal. Each element's binding energies are tied to one measured line, so the functionals' agreement on their size shows little, and it's their changes between members that test them. The runs have a frozen core, and on our test molecules r²SCAN's 2p shifts of Al, Si, P and S were on average 6 to 7% larger than all-electron PySCF's, by up to 0.6 eV, and some metals' were off by as large a share or more. A small shift whose initial- and final-state parts nearly cancel can be off by a larger one. A member with unlike atoms of an element gives the sort that its note names. Unless the quantity names an element, that atom can be of another element from one member to the next, as the one that binds comes first. Outside metals each face has its own zero, its vacuum level, so a change of binding energy between faces includes that of their potentials, and spectra wouldn't show it as it stands. Members can differ in their site and coverage, and their own records have the known errors."], "members": [{"member": "Hf", "note": "1s of C in C6H18HfN3, bonded to 3 H and N; its sort is unchecked against measurements", "r²SCAN": 290.63, "HSE06": 290.63, "PBEsol": 290.49}, {"member": "Sn", "note": "1s of C in C6H18N3Sn, bonded to 3 H and N; its sort is unchecked against measurements", "r²SCAN": 290.83, "HSE06": 290.82, "PBEsol": 290.69}, {"member": "Ti", "note": "1s of C in C6H18N3Ti, bonded to 3 H and N; its sort is unchecked against measurements", "r²SCAN": 290.43, "HSE06": 290.41, "PBEsol": 290.27}, {"member": "Zr", "note": "1s of C in C6H18N3Zr, bonded to 3 H and N; the mean of 5 at 291.18 and 1 at 290.94 in r²SCAN; its sort is unchecked against measurements", "r²SCAN": 291.14, "HSE06": 291.08, "PBEsol": 291.02}], "agreement": {"margin": 0.1, "all methods": {"on_each_member's_sign": {"agree": 4, "disagree": 0}, "on_each_pair's_order": {"agree": 6, "disagree": 0}}, "HSE06 against r²SCAN": {"on_each_member's_sign": {"agree": 4, "disagree": 0}, "on_each_pair's_order": {"agree": 6, "disagree": 0}, "mean_difference": -0.0225, "mean_absolute_difference_as_percent_of_the_mean_size": 0.0, "mean_absolute_difference_in_changes_between_members_as_percent_of_their_mean_size": 8.2}, "PBEsol against r²SCAN": {"on_each_member's_sign": {"agree": 4, "disagree": 0}, "on_each_pair's_order": {"agree": 6, "disagree": 0}, "mean_difference": -0.14, "mean_absolute_difference_as_percent_of_the_mean_size": 0.0, "mean_absolute_difference_in_changes_between_members_as_percent_of_their_mean_size": 5.2}}}, {"quantity": "shift from the substrate's own line, of a surface atom that the species has changed, in eV", "methods_and_checks": ["Plane-wave PAW DFT in VASP 6.6.1, as the difference of total energies with and without a core hole, corrected on a surface for the hole's periodic images. Each functional takes the same structure, which r²SCAN+rVV10 in our DFT code relaxed, mostly from a learned potential's proposal. Each element's binding energies are tied to one measured line, so the functionals' agreement on their size shows little, and it's their changes between members that test them. The runs have a frozen core, and on our test molecules r²SCAN's 2p shifts of Al, Si, P and S were on average 6 to 7% larger than all-electron PySCF's, by up to 0.6 eV, and some metals' were off by as large a share or more. A small shift whose initial- and final-state parts nearly cancel can be off by a larger one. A member with unlike atoms of an element gives the sort that its note names. Unless the quantity names an element, that atom can be of another element from one member to the next, as the one that binds comes first. Outside metals each face has its own zero, its vacuum level, so a change of binding energy between faces includes that of their potentials, and spectra wouldn't show it as it stands. Members can differ in their site and coverage, and their own records have the known errors."], "members": [{"member": "Hf", "note": "3d5/2 of surface Ge bonded to 3 Ge, and to N of the species; its sort is unchecked against measurements", "r²SCAN": 0.08, "HSE06": 0.1, "PBEsol": 0.06}, {"member": "Sn", "note": "3d5/2 of surface Ge bonded to 3 Ge, and to N of the species; its sort is unchecked against measurements", "r²SCAN": 0.36, "HSE06": 0.41, "PBEsol": 0.3}, {"member": "Ti", "note": "3d5/2 of surface Ge bonded to 3 Ge, and to N of the species; its sort is unchecked against measurements", "r²SCAN": 0.08, "HSE06": 0.1, "PBEsol": 0.05}, {"member": "Zr", "note": "3d5/2 of surface Ge bonded to 3 Ge, and to N of the species; its sort is unchecked against measurements", "r²SCAN": 0.13, "HSE06": 0.15, "PBEsol": 0.1}], "agreement": {"margin": 0.1, "all methods": {"on_each_member's_sign": {"agree": 1, "disagree": 0, "too_close_to_tell": 3}, "on_each_pair's_order": {"agree": 3, "disagree": 0, "too_close_to_tell": 3}}, "HSE06 against r²SCAN": {"on_each_member's_sign": {"agree": 2, "disagree": 0, "too_close_to_tell": 2}, "on_each_pair's_order": {"agree": 3, "disagree": 0, "too_close_to_tell": 3}, "mean_difference": 0.0275, "mean_absolute_difference_as_percent_of_the_mean_size": 16.9, "mean_absolute_difference_in_changes_between_members_as_percent_of_their_mean_size": 10.1}, "PBEsol against r²SCAN": {"on_each_member's_sign": {"agree": 1, "disagree": 0, "too_close_to_tell": 3}, "on_each_pair's_order": {"agree": 3, "disagree": 0, "too_close_to_tell": 3}, "mean_difference": -0.035, "mean_absolute_difference_as_percent_of_the_mean_size": 21.5, "mean_absolute_difference_in_changes_between_members_as_percent_of_their_mean_size": 13.5}}}]}